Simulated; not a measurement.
{"formula": "Mg5VCl12", "space_group": "C2/m", "property": "effective masses", "method": {"name": "r²SCAN+U+rVV10 without spin–orbit coupling or phonons, as the bare bands' conductivity masses, averaged over each edge's carriers at 300 K", "program": "The DFT code and BoltzTraP2 26.3.1"}, "notes": ["The layers lie in the ab plane.", "A carrier's mass is the harmonic mean over directions.", "The distance to the next band is the least at one k-point, among the states within 0.1 eV of the edge.", "The masses are averaged over magnetic domains.", "The moments are held in their order, which a real crystal may have lost at 300 K. Another order, even of nearly the same energy, can halve or double a heavy mass.", "Values are capped at 50 mₑ. A heavier mass is only rough, and the interpolation's noise can make it far too light.", "The calculated cell is nearly 6 copies of a smaller one. That folds the bands, so the next band can be the same one, brought from another wavevector.", "These masses can depend strongly on the U, and with the same U two codes differed by a quarter in one of our tests. Real carriers in such a crystal may hop as small polarons, which are left out.", "The remaining notes are on the crystal's structure and ground state.", "In our tests on five chlorides and bromides, the gap in r²SCAN with a U was up to 1.5 eV too narrow.", "r²SCAN+U+rVV10 can choose the wrong magnetic order, or give one to a crystal that really has none."], "caution": "Some of these results are doubtful; see the notes after them.", "structure": {"cell": {"a": 6.27, "b": 10.861, "c": 11.837, "beta": 100.17}, "sites": [["Mg", "2a", 0, 0, 0], ["Mg", "4g", 0, 0.3334, 0], ["Mg", "4h", 0, 0.1667, 0.5], ["V", "2d", 0, 0.5, 0.5], ["Cl", "4i", 0.206, 0, 0.6175], ["Cl", "4i", 0.3725, 0, 0.1175], ["Cl", "8j", 0.2057, 0.3334, 0.6175], ["Cl", "8j", 0.1275, 0.1667, 0.8825]], "relaxed_in": "r²SCAN+U+rVV10 (U = 1 eV on V)", "starting_structure": "a calculated one from the Alexandria database"}, "values": {"electron_mass_mₑ": "over 50", "electron_masses_by_direction_mₑ": {"along a": 24, "along b": "over 50", "normal to the ab plane": "over 50"}, "electron_mass_within_layers_mₑ": 36, "electron_density_of_states_mass_mₑ": 19, "effective_density_of_conduction_states_at_300_K_per_cm3": 2e+21, "distance_to_the_next_conduction_band_of_its_spin_eV": 0.0, "hole_mass_mₑ": 26, "hole_masses_by_direction_mₑ": {"along b": 12, "along a": 32, "normal to the ab plane": "over 50"}, "hole_mass_within_layers_mₑ": 17, "hole_density_of_states_mass_mₑ": 13, "effective_density_of_valence_states_at_300_K_per_cm3": 1.2e+21, "distance_to_the_next_valence_band_of_its_spin_eV": 0.0}, "ground_state": {"method": "r²SCAN+U+rVV10", "program": "dft", "energy_above_hull_meV_per_atom": 0, "magnetic_order": "antiferromagnetic"}, "notes_on_the_results": {"notes": ["Electrons: 24.5 mₑ along a, 68 along b and 920 normal to the ab plane, with a harmonic mean of 53. Within the layers the mass runs from 24.5 mₑ along a to 68 along b, with a harmonic mean of 36.0, or 32.9 with the heavier counted as 50. Their density-of-states mass, with all bands and valleys, is 18.6 mₑ. At the edge's own wavevector, the next band of its spin lies 0.03 eV higher. Among the states within 0.1 eV of the edge, that vertical distance falls to zero.", "Holes: 11.7 mₑ along b, 32.5 along a and 9100 normal to the ab plane, with a harmonic mean of 25.8. Within the layers the mass runs from 11.7 mₑ along b to 32.5 along a, with a harmonic mean of 17.2. Their density-of-states mass, with all bands and valleys, is 13.5 mₑ. At the edge's own wavevector, the next band of its spin lies 0.08 eV lower. Among the states within 0.1 eV of the edge, that vertical distance falls to zero.", "The interpolation failed our checks on a uniform k-mesh of 72 points, so these masses are from one of 192, with any finer points near the band edges."], "on_the_method": {"known_error": "We have no test on magnets or on bands as narrow as its electrons' and holes', whose masses depend strongly on the functional and the U, and whose real carriers often hop as small polarons."}}, "run_times": {"this_property": ["r²SCAN+U+rVV10 single point with band energies, 11 runs (36 atoms, 64 k-points, spin-polarised): from 37 s (bands at 37 k-points) to 9.0 min (bands at 320 k-points) on 16 vCPUs, summing to 32 min.", "BoltzTraP2, band interpolation and Boltzmann transport, 2 runs (36 atoms, 10 bands): 3 s (187 irreducible k-points) and 11 s (862 irreducible k-points) on 4 vCPUs (Intel Xeon).", "Together these used 8.7 vCPU-hours."]}}